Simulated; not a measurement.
{"material": "amorphous SiO₂/largely crystalline HfO₂ with an oxide layer of 75% Ho and 25% Ti", "family": "dipole layers between amorphous silica and largely crystalline hafnia", "design": {"dopant": "Ti", "codopant": "Ho", "share": 75}, "added_cations_1e14_per_cm2": {"Ho": 5.44, "Ti": 1.81}, "method": "Learned potentials made this structure. NEP89 quenched the two films, and PET-MAD relaxed them, and then, with every mass set to 25 u, melted the middle of the stack at 5000 K, held it at 3200 K for 4.5 ps, cooled it to 1400 K in 9 ps and then to 100 K, and relaxed it. r²SCAN in our DFT code at 500 eV (PAW, Γ point, dipole correction) then relaxed it for up to 12 steps, towards 0.12 eV/Å. Atoms tagged 0 stayed where the potentials put them, and those tagged 2 moved as one body. The undoped stacks' and crystalline oxides' values were calculated beforehand in our DFT code, with the same PAW files. A threshold shift is the vacuum step of a blank, which is the same stack with a layer of HfO₂, less this stack's. The learned potential is poor for open 4f shells, so it melted Y in place of Ho, and only the DFT relaxation tells the two apart. There Ho is trivalent, with its 4f electrons held in the core, so their levels are left out of the gap.", "check_against_measurements": "This method missed its check: for six elements, differences between mean shifts were 0.32 V off, where 0.25 was allowed and predicting no change gives 0.44. That supports a large change's direction, and not its size. The other quantities are unchecked. No measured shift was compared for Ho. Measured with Ti alone, in other stacks: about +0.25 V for 1 nm of its oxide (Maeng et al., Applied Physics Letters 96, 082905, 2010).", "limits": "There is no silicon channel, gate metal or fixed charge, and the layer was put at the interface by hand. The potentials have no explicit long-range electrostatics. PET-MAD's energies favour large dipoles more than r²SCAN's do, so it probably exaggerates differences between layers. The slab's free faces can set its gap. The melt's height is fixed by an assumed volume for each oxide, which the added thickness mostly repeats.", "note": "This is one small glass. Its step scatters from glass to glass by 0.6 to 1.2 V, depending on the layer, so only the mean of many is a prediction. A state's shares are as our DFT code divides it among the atoms, and another division would give other shares.", "caution": "Some of these results are doubtful; see the notes after them.", "zero_of_the_shifts": "The blank only adds HfO₂ to HfO₂, which should shift nothing, yet its vacuum step lies 0.26 ± 0.05 V from that of the stack with no layer, for an unknown cause. So the zero of these shifts is unsure by about that much, and those from the blank were mostly more negative than the measured ones. This layer's mean shift is negative from the blank and positive from the stack with no layer, so the calculation doesn't show which way it moves a threshold.", "threshold_shift_of_all_cells_V": {"mean": -0.199, "standard_error": 0.074, "cells": 127, "mean_from_the_stack_with_no_layer": 0.061}, "r2SCAN": {"vacuum_step_hafnia_less_silica_eV": -1.567, "slab_gap_eV": 3.442, "highest_filled_state_shares": {"O": 0.94, "Si": 0.0, "Hf": 0.05, "Ho": 0.0, "Ti": 0.0}, "lowest_empty_state_shares": {"O": 0.21, "Si": 0.0, "Hf": 0.03, "Ho": 0.01, "Ti": 0.75}, "threshold_shift_V": 0.599, "largest_force_left_eV_per_angstrom": 0.077, "dopants": {"Ho": {"effective_coordination_number": 5.58, "oxygen_bond_angstrom": 2.259, "share_of_its_oxygens_on_Si": 0.24, "share_of_its_oxygens_on_Hf": 0.76}, "Ti": {"effective_coordination_number": 4.18, "oxygen_bond_angstrom": 1.863, "share_of_its_oxygens_on_Si": 0.25, "share_of_its_oxygens_on_Hf": 0.62}}, "Si_O_Si_bridges": 44, "oxygens_on_one_Si": 8, "O_O_bonds": 0}, "structure_from_the_learned_potentials": {"cell_angstrom": [10.5, 10.5, 29.0], "elements": "O O O Si O O Si O O Si Si Si O O Si Si O Si O Si O Si Si Si O O Si O Si O O O Si Si O O Si O O Si O O Si O O O O O O O O O O Si O Si Si O O Si O O O O O O O O Si O O O O Hf Hf O O O O O O O O Hf Hf O O Hf O O O Hf O O O O Hf Hf O O O O Hf O Hf O O O Hf O Hf Hf O O O O O Hf Hf Hf O O O Hf Hf O O Hf O Hf O O O Hf O Hf O O O O Hf O Hf O O Ho O O O O O O Ho O Ho O Ho O Ti O Ho Ti O O Ho", "tags": "011011110011110001000010000011011101011110111101000011001110011110001010212112212221211212111111112222111222212212111221122122111222221121122211111111111111111111111", "positions_angstrom": [[9.99, 1.163, 5.305], [7.311, 4.251, 14.106], [4.981, 0.91, 13.677], [6.334, 0.602, 7.095], [10.146, 8.575, 9.291], [9.07, 7.086, 11.154], [9.108, 3.45, 11.131], [9.706, 0.676, 9.411], [8.33, 4.993, 7.798], [7.31, 4.896, 9.062], [0.278, 1.834, 9.2], [4.43, 8.754, 9.819], [8.297, 9.965, 10.919], [0.661, 5.7, 9.923], [10.016, 8.405, 7.686], [2.273, 7.023, 6.915], [2.165, 5.665, 6.017], [7.492, 7.176, 10.9], [5.89, 4.426, 8.381], [10.462, 2.546, 6.094], [2.137, 4.033, 8.086], [7.879, 7.685, 5.872], [3.358, 4.412, 12.087], [8.198, 4.75, 6.181], [9.816, 9.944, 7.185], [5.176, 10.099, 6.543], [4.969, 8.501, 6.765], [7.59, 0.715, 6.076], [8.188, 2.928, 13.911], [6.869, 5.882, 10.206], [8.616, 7.689, 7.309], [8.472, 2.552, 12.326], [10.378, 6.111, 11.307], [9.822, 9.846, 10.278], [2.608, 6.528, 8.44], [8.01, 3.712, 9.97], [9.007, 10.452, 5.86], [4.617, 5.462, 12.523], [3.006, 4.721, 10.525], [7.016, 9.77, 9.886], [2.973, 0.573, 11.898], [3.49, 7.952, 6.32], [4.929, 7.1, 12.308], [7.231, 8.191, 9.677], [10.441, 2.915, 10.354], [4.04, 2.948, 12.34], [8.546, 9.016, 5.108], [9.686, 4.767, 11.898], [6.987, 0.029, 8.46], [0.841, 7.789, 6.964], [8.214, 6.169, 5.338], [1.482, 3.083, 5.733], [5.489, 9.868, 10.444], [3.611, 1.53, 13.058], [6.249, 7.796, 6.027], [5.566, 3.624, 6.982], [2.094, 5.214, 9.273], [6.564, 7.365, 12.238], [1.757, 1.246, 9.562], [2.477, 4.132, 6.501], [10.492, 2.224, 7.677], [1.959, 6.143, 20.123], [2.973, 9.468, 9.794], [4.329, 7.518, 10.865], [6.107, 6.928, 15.461], [5.664, 2.043, 7.295], [4.088, 3.887, 6.354], [4.992, 8.235, 8.354], [2.115, 0.07, 10.639], [6.736, 4.058, 5.934], [0.823, 6.885, 12.355], [9.41, 3.754, 5.751], [3.595, 0.391, 21.878], [9.69, 0.56, 19.949], [2.183, 5.648, 22.363], [4.324, 9.933, 15.792], [0.882, 2.022, 16.526], [8.804, 2.149, 23.843], [8.806, 9.145, 23.844], [9.551, 5.525, 19.396], [1.068, 0.398, 22.078], [6.319, 3.899, 22.078], [0.746, 9.149, 23.89], [5.192, 4.231, 20.074], [10.099, 0.397, 23.47], [2.031, 8.433, 15.155], [0.946, 0.432, 18.83], [2.184, 9.148, 22.363], [3.53, 3.744, 18.578], [8.804, 5.649, 23.845], [7.528, 1.696, 14.814], [8.351, 3.806, 19.445], [2.277, 2.109, 20.308], [8.659, 0.224, 18.237], [4.582, 5.987, 19.551], [9.095, 7.76, 14.284], [3.936, 7.871, 19.732], [6.553, 0.343, 19.303], [8.847, 7.392, 21.886], [3.554, 9.146, 23.836], [8.847, 0.393, 21.887], [0.745, 2.149, 23.891], [0.536, 7.395, 14.227], [4.89, 9.594, 19.499], [1.429, 2.577, 18.445], [6.32, 0.4, 22.078], [3.594, 3.895, 21.88], [1.066, 3.898, 22.075], [4.847, 7.398, 23.465], [8.718, 3.653, 17.475], [7.435, 9.149, 22.371], [2.182, 2.149, 22.363], [7.498, 9.47, 20.303], [5.993, 2.148, 23.891], [6.167, 0.893, 17.275], [3.142, 1.213, 17.77], [7.063, 5.187, 20.302], [4.847, 0.397, 23.464], [10.099, 3.897, 23.469], [9.901, 9.024, 17.7], [9.673, 3.016, 14.64], [1.069, 7.397, 22.077], [6.32, 7.399, 22.08], [4.853, 2.46, 17.605], [4.847, 3.898, 23.464], [5.994, 5.648, 23.892], [4.305, 7.796, 13.591], [3.979, 7.854, 15.598], [6.976, 9.62, 15.173], [7.434, 2.149, 22.37], [3.552, 2.146, 23.834], [3.554, 5.649, 23.835], [0.747, 5.647, 23.89], [10.099, 7.397, 23.469], [3.54, 7.811, 17.77], [0.149, 7.035, 20.038], [3.596, 7.394, 21.878], [7.701, 1.916, 20.209], [10.073, 8.97, 19.79], [8.844, 3.896, 21.887], [7.434, 5.649, 22.372], [5.994, 9.15, 23.891], [3.202, 0.441, 19.707], [4.974, 1.672, 19.722], [10.416, 10.058, 16.138], [9.144, 1.648, 16.411], [0.669, 9.966, 11.206], [2.404, 9.094, 20.277], [10.144, 2.547, 19.509], [0.524, 7.306, 18.011], [4.855, 2.967, 15.735], [2.186, 4.519, 13.152], [9.738, 5.57, 17.111], [1.087, 4.375, 17.469], [5.38, 4.835, 14.747], [6.274, 3.618, 18.523], [1.246, 3.66, 14.903], [3.595, 5.853, 15.838], [7.618, 7.961, 15.334], [8.534, 7.728, 16.961], [2.75, 5.698, 17.901], [5.817, 0.516, 15.267], [2.477, 1.683, 14.24], [0.405, 5.76, 15.227], [2.101, 0.221, 15.919]]}, "structure_after_r2SCAN": {"cell_angstrom": [10.5, 10.5, 29.0], "elements": "O O O Si O O Si O O Si Si Si O O Si Si O Si O Si O Si Si Si O O Si O Si O O O Si Si O O Si O O Si O O Si O O O O O O O O O O Si O Si Si O O Si O O O O O O O O Si O O O O Hf Hf O O O O O O O O Hf Hf O O Hf O O O Hf O O O O Hf Hf O O O O Hf O Hf O O O Hf O Hf Hf O O O O O Hf Hf Hf O O O Hf Hf O O Hf O Hf O O O Hf O Hf O O O O Hf O Hf O O Ho O O O O O O Ho O Ho O Ho O Ti O Ho Ti O O Ho", "tags": "011011110011110001000010000011011101011110111101000011001110011110001010212112212221211212111111112222111222212212111221122122111222221121122211111111111111111111111", "positions_angstrom": [[9.99, 1.163, 5.305], [7.446, 4.284, 13.97], [5.13, 0.889, 13.439], [6.334, 0.602, 7.095], [10.159, 8.6, 9.284], [9.119, 7.08, 11.086], [9.175, 3.464, 11.058], [9.692, 0.704, 9.442], [8.33, 4.993, 7.798], [7.31, 4.896, 9.062], [0.3, 1.821, 9.182], [4.431, 8.742, 9.796], [8.295, 9.949, 10.924], [0.638, 5.67, 9.826], [10.016, 8.405, 7.686], [2.273, 7.023, 6.915], [2.165, 5.665, 6.017], [7.545, 7.186, 10.848], [5.89, 4.426, 8.381], [10.462, 2.546, 6.094], [2.137, 4.033, 8.086], [7.879, 7.685, 5.872], [3.474, 4.4, 11.976], [8.198, 4.75, 6.181], [9.816, 9.944, 7.185], [5.176, 10.099, 6.543], [4.969, 8.501, 6.765], [7.59, 0.715, 6.076], [8.302, 2.95, 13.773], [6.889, 5.883, 10.205], [8.616, 7.689, 7.309], [8.544, 2.518, 12.206], [10.419, 6.106, 11.226], [9.82, 9.856, 10.281], [2.608, 6.528, 8.44], [8.049, 3.716, 9.932], [9.007, 10.452, 5.86], [4.752, 5.432, 12.396], [3.045, 4.745, 10.457], [7.019, 9.759, 9.878], [3.031, 0.545, 11.798], [3.49, 7.952, 6.32], [5.003, 7.076, 12.188], [7.268, 8.191, 9.624], [10.523, 2.938, 10.309], [4.139, 2.922, 12.139], [8.546, 9.016, 5.108], [9.743, 4.771, 11.847], [6.987, 0.029, 8.46], [0.841, 7.789, 6.964], [8.214, 6.169, 5.338], [1.482, 3.083, 5.733], [5.491, 9.836, 10.439], [3.738, 1.524, 12.894], [6.249, 7.796, 6.027], [5.566, 3.624, 6.982], [2.095, 5.213, 9.241], [6.625, 7.401, 12.182], [1.765, 1.191, 9.496], [2.477, 4.132, 6.501], [10.492, 2.224, 7.677], [2.109, 6.102, 19.822], [2.958, 9.408, 9.758], [4.371, 7.454, 10.764], [6.219, 6.92, 15.209], [5.664, 2.043, 7.295], [4.088, 3.887, 6.354], [4.992, 8.235, 8.354], [2.123, 0.033, 10.586], [6.736, 4.058, 5.934], [0.942, 6.885, 12.191], [9.41, 3.754, 5.751], [3.776, 0.377, 21.553], [9.868, 0.526, 19.637], [2.364, 5.634, 22.038], [4.471, 9.932, 15.564], [1.008, 1.979, 16.275], [8.984, 2.135, 23.518], [8.986, 9.131, 23.519], [9.727, 5.496, 19.097], [1.248, 0.384, 21.753], [6.5, 3.885, 21.753], [0.927, 9.135, 23.565], [5.355, 4.228, 19.76], [10.28, 0.383, 23.145], [2.17, 8.45, 14.983], [1.122, 0.415, 18.523], [2.365, 9.134, 22.039], [3.694, 3.741, 18.278], [8.985, 5.635, 23.52], [7.668, 1.703, 14.654], [8.521, 3.789, 19.14], [2.451, 2.089, 19.996], [8.818, 0.201, 17.931], [4.744, 5.977, 19.216], [9.215, 7.748, 14.001], [4.131, 7.864, 19.435], [6.718, 0.334, 19.008], [9.028, 7.378, 21.561], [3.734, 9.132, 23.511], [9.028, 0.379, 21.562], [0.926, 2.135, 23.566], [0.663, 7.435, 14.041], [5.073, 9.581, 19.168], [1.581, 2.565, 18.153], [6.5, 0.386, 21.753], [3.775, 3.881, 21.555], [1.247, 3.884, 21.75], [5.028, 7.384, 23.14], [8.9, 3.62, 17.192], [7.616, 9.135, 22.046], [2.363, 2.135, 22.038], [7.684, 9.456, 19.98], [6.174, 2.134, 23.566], [6.303, 0.872, 16.998], [3.297, 1.217, 17.464], [7.229, 5.185, 19.986], [5.027, 0.383, 23.139], [10.28, 3.883, 23.144], [10.008, 8.974, 17.396], [9.804, 3.036, 14.46], [1.25, 7.383, 21.752], [6.501, 7.385, 21.755], [5.008, 2.455, 17.306], [5.028, 3.884, 23.139], [6.175, 5.633, 23.567], [4.321, 7.801, 13.413], [4.106, 7.862, 15.409], [7.153, 9.603, 14.914], [7.615, 2.135, 22.045], [3.733, 2.132, 23.509], [3.735, 5.635, 23.51], [0.928, 5.633, 23.565], [10.28, 7.383, 23.144], [3.638, 7.814, 17.52], [0.311, 7.02, 19.728], [3.777, 7.38, 21.554], [7.869, 1.904, 19.899], [10.243, 8.955, 19.482], [9.025, 3.882, 21.562], [7.615, 5.635, 22.047], [6.174, 9.136, 23.566], [3.373, 0.426, 19.386], [5.134, 1.661, 19.421], [10.551, 10.009, 15.851], [9.316, 1.601, 16.158], [0.68, 9.97, 11.199], [2.583, 9.076, 19.964], [10.312, 2.526, 19.213], [0.655, 7.268, 17.709], [5.02, 2.948, 15.443], [2.349, 4.526, 13.075], [9.886, 5.545, 16.832], [1.254, 4.354, 17.133], [5.486, 4.844, 14.538], [6.435, 3.603, 18.216], [1.355, 3.661, 14.753], [3.758, 5.847, 15.642], [7.739, 7.925, 15.048], [8.66, 7.663, 16.674], [2.891, 5.685, 17.65], [5.971, 0.482, 15.025], [2.638, 1.696, 14.096], [0.54, 5.782, 14.991], [2.236, 0.203, 15.687]]}, "notes_on_the_results": {"known_limit": "Where our DFT code holds a lanthanide's 4f shell in the core, it uses pslibrary's PAW files with an added f projector. That projector was set by agreement with VASP, so a repeat in VASP isn't wholly independent. "}, "run_times": ["melt and quench of 2 cells with the learned potential PET-MAD, 64 runs (165 atoms): 2,099 to 6,058 s each on 4 vCPUs (AMD EPYC, Intel Xeon).", "r²SCAN relaxation in our DFT code, 128 runs (165 atoms): 140 to 911 s each on 16 vCPUs (AMD EPYC, Intel Xeon).", "HSE06 single point in our DFT code, 4 runs (165 atoms): 481 to 736 s each on 16 vCPUs (AMD EPYC)."]}